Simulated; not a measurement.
{"formula": "CrMn6SnN2", "space_group": "P4/mmm", "property": "magnetic ground state among collinear orders", "method": {"name": "r²SCAN", "program": "dft", "known_error": "On metals of V to Ni other than oxides and halides in our tests, it told rightly whether a magnet has a net moment or is an antiferromagnet in 82 of 96, made strong magnets' net moments 14% too large on average, and gave moments to 13 of 22 that have no magnetic order. Its competing phases and elements may have used any of our builds. Put on one zero, their energies agreed within 0.13 meV per atom in nine of ten, but about one magnetic run in fifty ended in another state."}, "notes": ["The moments are spins alone, and a site's is that within a sphere whose radius is about 0.4 of its atom's shortest bond.", "A label such as Mn1 counts that element's sites, in the structure's order.", "The values with spin–orbit coupling rest on a further run, with no atom moved and the spins started along c. All the others leave it out.", "Moments that are too large can reverse the polarisation's sign, as they do in iron.", "In our tests r²SCAN made most magnetic metals' net moments too large, a few by over half. A weak moment can be several times too large, and even a large one may not be real.", "r²SCAN's large moments on Mn made several metals' volumes over 5% too large in our tests."], "caution": "Some of these results are doubtful; see the notes after them.", "values": {"magnetic_order": "ferrimagnetic", "kind_of_order_is_decided_in_this_method": true, "net_moment_μB_per_formula_unit": 4.56, "magnetisation_T": 0.4, "site_moments_μB": {"Cr": -2.45, "Mn1": 3.1, "Mn2": 4.02, "Mn3": [3.15, -3.21]}, "spin_polarisation_at_fermi_level_percent": -7, "with_spin_orbit": {"sizes_of_spin_moments_μB": {"Cr": 2.44, "Mn": {"from": 3.1, "to": 4.02}}, "net_spin_moment_μB_per_formula_unit": 4.57}, "without_it_on_the_same_k_points": {"sizes_of_spin_moments_μB": {"Cr": 2.45, "Mn": {"from": 3.1, "to": 4.02}}, "net_spin_moment_μB_per_formula_unit": 4.57}, "list_of_orders": [{"order": "spins opposed in all of the Cr–Mn3 pairs at 2.74 Å, all of the Mn2–Mn3 pairs at 2.74 Å, none of the Cr–Mn2 pairs at 2.85 Å, none of the Cr–Mn1 pairs at 3.99 Å and none of the bridged Mn3–Mn3 pairs at 4.03 Å", "energy_meV_per_magnetic_atom": -38}, {"order": "the ground state's order (spins opposed in half of the Cr–Mn3 pairs at 2.74 Å, half of the Mn2–Mn3 pairs at 2.74 Å, all of the Cr–Mn2 pairs at 2.85 Å, all of the Cr–Mn1 pairs at 3.99 Å and none of the bridged Mn3–Mn3 pairs at 4.03 Å)", "energy_meV_per_magnetic_atom": -25}, {"order": "spins opposed in 1/4 of the Cr–Mn3 pairs at 2.74 Å, 3/4 of the Mn2–Mn3 pairs at 2.74 Å, all of the Cr–Mn2 pairs at 2.85 Å, all of the Cr–Mn1 pairs at 3.99 Å and none of the bridged Mn3–Mn3 pairs at 4.03 Å", "energy_meV_per_magnetic_atom": -5.8}, {"order": "Cr opposed to Mn (spins opposed in all of the Cr–Mn3 pairs at 2.74 Å, none of the Mn2–Mn3 pairs at 2.74 Å, all of the Cr–Mn2 pairs at 2.85 Å, all of the Cr–Mn1 pairs at 3.99 Å and none of the bridged Mn3–Mn3 pairs at 4.03 Å)", "energy_meV_per_magnetic_atom": 0}, {"order": "spins opposed in half of the Cr–Mn3 pairs at 2.74 Å, half of the Mn2–Mn3 pairs at 2.74 Å, half of the Cr–Mn2 pairs at 2.85 Å, all of the Cr–Mn1 pairs at 3.99 Å and all of the bridged Mn3–Mn3 pairs at 4.03 Å", "energy_meV_per_magnetic_atom": 59}]}, "structure": {"cell": {"a": 4.074, "c": 7.934}, "sites": [["Cr", "1a", 0, 0, 0], ["Mn", "1b", 0, 0, 0.5], ["Mn", "1c", 0.5, 0.5, 0], ["Mn", "4i", 0, 0.5, 0.243], ["Sn", "1d", 0.5, 0.5, 0.5], ["N", "2g", 0, 0, 0.2498]], "relaxed_in": "r²SCAN", "starting_structure": "a calculated one, made by putting other elements into a structure from the Materials Project or the Crystallography Open Database and relaxing it with the learned potential PET-OMat"}, "ground_state": {"method": "r²SCAN", "program": "dft", "energy_above_hull_meV_per_atom": 37}, "notes_on_the_results": {"notes": ["By their coarse meshes of k-points, the list's energies can be several meV off.", "The polarisation is averaged over about 0.1 eV, and is negative since it favours the minority spin.", "Spins are opposed in half of the Cr–Mn3 pairs at 2.80 Å and in half of the Mn2–Mn3 pairs at 2.80 Å. The pairs that N bridges at over 140° are Cr–N–Mn at 3.97 Å (180°), all opposed; and Mn–N–Mn at 4.07 Å (177°), all parallel.", "This is the lowest state found from 34 collinear starts. The list's distances and energies, per Cr or Mn atom, are from rougher runs with fewer k-points, on the structure relaxed from parallel spins. With the two compared states relaxed and with the full k-points, this state lies 49 meV per Cr or Mn atom below the state that parallel spins led to. The order that is lowest in the list ends 9.1 meV per Cr or Mn atom above this one. Some spins of a parallel start turned over by themselves, so there is no relaxed parallel state to compare with. The list leaves out further states, from −4.9 up.", "In its magnetic order, a distortion strains the crystal by up to 1.4% and shifts atoms by up to 0.06 Å, which is averaged out in the structure that is given. Before that averaging, half of Mn3 has 2 N at 2.07 Å and half has 2 N at 2.01 Å."]}}